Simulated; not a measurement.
{"formula": "SiC", "space_group": "R3m", "property": "point defect", "of": {"defect": "C vacancy", "site": ["C", "3a", 0, 0, 0.25]}, "method": {"name": "r²SCAN supercell at one k-point, searched from several starting structures in PBEsol, corrected for its size, and set against HSE06's band edges", "program": "VASP 6.6.1, with our DFT code for the band edges and the permittivity, and pydefect 0.10.1 for the correction", "known_error": "Seven anion vacancies' levels were 0.6 eV from measured ones on average; formation energies were 0.5 eV off for Schottky and Frenkel pairs, nearly all in halides, and a like calculation of neutral oxygen vacancies was 0.8 eV off."}, "notes": ["The remaining notes are on the crystal's structure and ground state.", "The gap in r²SCAN is typically 20 to 30% too narrow, by our tests."], "caution": "Some of these results are doubtful; see the notes after them.", "values": {"host_band_gap_eV": 2.92, "stable_charges": [2, 1, 0, -1, -2], "transition_levels": [{"charges": "+2/+1", "above_valence_band_eV": 1.68, "below_conduction_band_eV": 1.24}, {"charges": "+1/0", "above_valence_band_eV": 2.01, "below_conduction_band_eV": 0.91}, {"charges": "0/-1", "above_valence_band_eV": 2.78, "below_conduction_band_eV": 0.14}, {"charges": "-1/-2", "above_valence_band_eV": 2.88, "below_conduction_band_eV": 0.04}], "formation_energy_with_fermi_level_at_valence_band_top_eV": {"+2": 0.51, "+1": 2.19, "0": 4.2, "-1": 6.99, "-2": 9.86}, "formation_energy_with_fermi_level_in_mid_gap_eV": 3.43, "growth_for_these_energies": {"favours_the_defect": "most", "chemical_potentials_from_elements_at_0_K_eV": {"C": -0.6}, "in_equilibrium_with": ["elemental Si"]}, "opposite_growth": {"chemical_potentials_from_elements_at_0_K_eV": {"C": 0.0}, "in_equilibrium_with": ["elemental C"], "adds_to_formation_energy_eV": 0.6}, "unpaired_electrons": {"+2": 0, "+1": 1, "0": 0, "-1": 1, "-2": 0}, "capture_of_a_carrier": {"charge_before": 1, "captures": "hole", "zero_phonon_line_eV": 1.68, "relaxation_energy_eV": 0.65, "mean_phonon_energy_meV": 63, "huang_rhys_factor": 10.4, "classical_barrier_to_nonradiative_capture_eV": 0.41, "emission_peak_if_radiative_eV": 1.03, "emission_width_at_300_K_eV": 0.52}}, "structure": {"cell": {"a": 3.078, "c": 68.004}, "sites": [["Si", "3a", 0, 0, 0], ["Si", "3a", 0, 0, 0.0741], ["Si", "3a", 0, 0, 0.1482], ["Si", "3a", 0, 0, 0.2223], ["Si", "3a", 0, 0, 0.2963], ["Si", "3a", 0, 0, 0.4445], ["Si", "3a", 0, 0, 0.5926], ["Si", "3a", 0, 0, 0.7037], ["Si", "3a", 0, 0, 0.8519], ["C", "3a", 0, 0, 0.0278], ["C", "3a", 0, 0, 0.1019], ["C", "3a", 0, 0, 0.1759], ["C", "3a", 0, 0, 0.25], ["C", "3a", 0, 0, 0.3241], ["C", "3a", 0, 0, 0.4723], ["C", "3a", 0, 0, 0.6205], ["C", "3a", 0, 0, 0.7316], ["C", "3a", 0, 0, 0.8797]], "relaxed_in": "r²SCAN", "starting_structure": "a measured one from the Crystallography Open Database"}, "ground_state": {"method": "r²SCAN", "program": "our DFT code", "energy_above_hull_meV_per_atom": 0, "magnetic_order": "none"}, "notes_on_the_results": {"notes": ["Charges from +4 to −2 were calculated, in a supercell of 162 atoms whose images lie 9.2 Å apart. There, at one mean-value k-point, away from Γ, VASP relaxed 20 defect structures with PBEsol, and then, with r²SCAN, the best at each charge that the defect held. A relaxation stops, often at its first step in the second functional, once it is predicted to gain under 4 meV more in the first or 8 meV in the second, and that gain is counted. One that runs out of steps may have up to 50 meV left. The size correction (after Kumagai and Oba) uses a static permittivity of 9.8 to 10.3 by axis. Of three sites it is on the one that is lowest at a charge of +4, by 0.03 and 0.18 eV in PBEsol. Its other charges were started only there, and on another site its levels may differ. Of the nine sites that C has, only three were calculated.", "Aligned by the mean electrostatic potential, HSE06's valence-band top lies 0.49 eV below r²SCAN's, and its conduction-band bottom 0.03 eV above r²SCAN's, whose gap is 2.40 eV with the supercell's settings. Unless it is said below, a deep level stays put while those edges move, so its depth changes by that edge's shift.", "At a charge of +2, its 4 nearest Si (at first 1.89 Å away) move about 0.15 Å outwards. At a charge of +1, with one unpaired electron and 50% of the atoms' spin on three Si, its 4 nearest Si (at first 1.89 Å away) move about 0.05 Å outwards. At a charge of 0, its 4 nearest Si (at first 1.89 Å away) move about 0.05 Å inwards. At a charge of −1, with one unpaired electron and 51% of the atoms' spin on two Si, its 4 nearest Si (at first 1.89 Å away) move about 0.1 Å inwards. At a charge of −2, its 4 nearest Si (at first 1.89 Å away) move by up to 0.6 Å inwards.", "At a charge of +1 the defect can capture a hole from the valence-band top, which frees 1.68 eV. The atoms then move, by 2.0 amu^½ Å in mass-weighted distance, and give 0.65 eV to phonons, so the emission peaks at 1.03 eV. Of that relaxation, 0.06 eV is the correction for the cell's size, mostly for the ions' polarisation beyond it. The motion and its forces are only those within the cell. By the forces that set off that motion, the phonons' mean energy is 63 meV, and so the Huang–Rhys factor is 10. That makes the band 0.48 eV wide at half its height in the cold, and 0.52 eV at 300 K. The two states' parabolas cross 0.41 eV up, which is the classical barrier to capture without light. Any error in HSE06's gap passes into these energies. Stiff modes rule the phonons' mean energy, so the Huang–Rhys factor is a lower bound. In our tests in GaN, this method's emission peaks were 0.15 to 0.9 eV too low.", "That near the conduction-band bottom, and at so high a charge, (−1/−2) may not lie in the gap at all, given the error of the correction for the cell's size.", "The charge −1 is stable by only 0.05 eV, which is within this method's error, so it may not be stable at all. HSE06 often makes so wide a gap too narrow, by a few tenths of an eV or, in the widest, by over 2 eV, so levels may lie further from one edge or both than is given, and one just inside the true gap may be missed. The edges' error also passes into the formation energies of charged states, and of those with a shallow or localised carrier."]}, "run_times": {"this_property": ["Our DFT code, r²SCAN single point (18 atoms, 64 k-points): 4 s on 4 vCPUs (Intel Xeon 6975P-C).", "Our DFT code, HSE06 single point with band energies (18 atoms, 64 k-points, bands at 2 k-points): 58 s on 16 vCPUs (Intel Xeon).", "Our DFT code, r²SCAN single point with band energies (18 atoms, 100 k-points, bands at 4 k-points): 8 s on 4 vCPUs (AMD EPYC).", "Our DFT code, r²SCAN DFPT Γ-point phonons, permittivity and Born charges with their ground state (18 atoms, 64 k-points, further k-points of its own for the field's response): 91 s on 4 vCPUs (Intel Xeon 6975P-C).", "pydefect, finite-size charge corrections, 23 runs: 2 to 4 s each on 4 vCPUs, summing to 60 s.", "Its runs, timed or not, include those on the perfect crystal, and any on an element, but not those behind its hull of competing phases."]}}